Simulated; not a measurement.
{"formula": "V25O32", "space_group": "P1", "property": "effective masses", "method": {"name": "r²SCAN+U without spin–orbit coupling or phonons, as the bare bands' conductivity masses, averaged over each edge's carriers at 300 K", "program": "The DFT code and BoltzTraP2 26.3.1"}, "notes": ["A carrier's mass is the harmonic mean over directions.", "The distance to the next band is the least at one k-point, among the states within 0.1 eV of the edge.", "The moments are held in their order, which a real crystal may have lost at 300 K. Another order, even of nearly the same energy, can halve or double a heavy mass.", "Values are capped at 50 mₑ. A heavier mass is only rough, and the interpolation's noise can make it far too light.", "These masses can depend strongly on the U, and with the same U two codes differed by a quarter in one of our tests. Real carriers in such a crystal may hop as small polarons, which are left out.", "The remaining notes are on the crystal's structure and ground state.", "In our tests on oxides, the gap in r²SCAN with a U missed measured ones by 0.5 eV on average, and was about as often too wide as too narrow.", "r²SCAN+U can choose the wrong magnetic order, or give one to a crystal that really has none.", "With a U, an order of the d orbitals can distort a crystal far more than it really does."], "caution": "Some of these results are doubtful; see the notes after them.", "values": {"electron_mass_mₑ": 15, "electron_masses_by_direction_mₑ": {"along [101]": 5.0, "at 8° from [10−1]": "over 50", "normal to the ac plane": "over 50"}, "electron_density_of_states_mass_mₑ": 9.5, "effective_density_of_conduction_states_at_300_K_per_cm3": 7.3e+20, "distance_to_the_next_conduction_band_of_its_spin_eV": 0.07, "hole_mass_mₑ": 50, "hole_masses_by_direction_mₑ": {"along [01−1]": 18, "at 19° from the normal to the bc plane": "over 50", "along [111]": "over 50"}, "hole_density_of_states_mass_mₑ": 13, "effective_density_of_valence_states_at_300_K_per_cm3": 1.2e+21, "distance_to_the_next_valence_band_of_its_spin_eV": 0.04}, "structure": {"cell": {"a": 8.397, "b": 9.374, "c": 9.381, "alpha": 79.14, "beta": 63.73, "gamma": 64.07}, "sites": [["V", "1a", 0, 0, 0], ["V", "1a", 0.001, 0.1343, 0.6178], ["V", "1a", 0.1238, 0.2699, 0.9837], ["V", "1a", 0.1274, 0.497, 0.7569], ["V", "1a", 0.1281, 0.0155, 0.2366], ["V", "1a", 0.1296, 0.7562, 0.494], ["V", "1a", 0.2518, 0.2567, 0.2504], ["V", "1a", 0.2598, 0.7614, 0.7369], ["V", "1a", 0.2619, 0.6323, 0.1146], ["V", "1a", 0.3729, 0.2592, 0.4879], ["V", "1a", 0.3744, 0.9939, 0.7383], ["V", "1a", 0.4909, 0.7578, 0.2619], ["V", "1a", 0.5062, 0.2595, 0.7528], ["V", "1a", 0.5072, 0.9938, 0.9899], ["V", "1a", 0.514, 0.497, 0.4852], ["V", "1a", 0.6246, 0.256, 0.9925], ["V", "1a", 0.6283, 0.9874, 0.2632], ["V", "1a", 0.6313, 0.5183, 0.7348], ["V", "1a", 0.739, 0.7656, 0.7573], ["V", "1a", 0.7449, 0.2625, 0.2589], ["V", "1a", 0.7549, 0.5014, 0.9966], ["V", "1a", 0.7653, 0.9909, 0.499], ["V", "1a", 0.8817, 0.5146, 0.26], ["V", "1a", 0.887, 0.7601, 0.994], ["V", "1a", 0.9931, 0.5163, 0.494], ["O", "1a", 0.0013, 0.004, 0.486], ["O", "1a", 0.0115, 0.2673, 0.2262], ["O", "1a", 0.0167, 0.7386, 0.746], ["O", "1a", 0.1238, 0.9988, 0.7514], ["O", "1a", 0.1275, 0.2677, 0.49], ["O", "1a", 0.1311, 0.5027, 0.2531], ["O", "1a", 0.1307, 0.7603, 0.9847], ["O", "1a", 0.2403, 0.028, 0.9853], ["O", "1a", 0.2399, 0.5055, 0.5143], ["O", "1a", 0.256, 0.7666, 0.2474], ["O", "1a", 0.2702, 0.2504, 0.737], ["O", "1a", 0.3816, 0.7365, 0.4929], ["O", "1a", 0.3833, 0.2406, 0.9983], ["O", "1a", 0.3872, 0.0048, 0.2345], ["O", "1a", 0.3883, 0.5101, 0.7267], ["O", "1a", 0.499, 0.7505, 0.7487], ["O", "1a", 0.5115, 0.2355, 0.2443], ["O", "1a", 0.5199, 0.0155, 0.4923], ["O", "1a", 0.5198, 0.4984, 0.9775], ["O", "1a", 0.6137, 0.0086, 0.7457], ["O", "1a", 0.6174, 0.2496, 0.5047], ["O", "1a", 0.6374, 0.7528, 0.005], ["O", "1a", 0.6422, 0.5091, 0.2463], ["O", "1a", 0.7411, 0.7589, 0.238], ["O", "1a", 0.7419, 0.0028, 0.0171], ["O", "1a", 0.7419, 0.2716, 0.7538], ["O", "1a", 0.7524, 0.5016, 0.5016], ["O", "1a", 0.8651, 0.2494, 0.0142], ["O", "1a", 0.8662, 0.0179, 0.2527], ["O", "1a", 0.8703, 0.525, 0.7439], ["O", "1a", 0.8732, 0.7611, 0.5175], ["O", "1a", 0.9953, 0.5151, 0.0046]], "relaxed_in": "r²SCAN+U (U = 1 eV on V)", "starting_structure": "a calculated one from the Materials Project"}, "ground_state": {"method": "r²SCAN+U", "program": "dft", "energy_above_hull_meV_per_atom": 11, "magnetic_order": "antiferromagnetic"}, "notes_on_the_results": {"notes": ["Electrons: 5.05 mₑ along [101], 150 at 8° from [10−1] and 5500 normal to the ac plane, with a harmonic mean of 14.6. Their density-of-states mass, with all bands and valleys, is 9.46 mₑ. At the edge's own wavevector, the next band of its spin lies 0.15 eV higher. Among the states within 0.1 eV of the edge, that vertical distance falls to about 0.07 eV.", "Holes: 17.6 mₑ along [01−1], 290 at 19° from the normal to the bc plane and 73000 along [111], with a harmonic mean of 49.9. Their density-of-states mass, with all bands and valleys, is 13.2 mₑ. At the edge's own wavevector, the next band of its spin lies 0.09 eV lower. Among the states within 0.1 eV of the edge, that vertical distance falls to about 0.04 eV.", "The gap of these bands, 0.25 eV, is well under HSE06's, 1.19, but HSE06 can overstate the gaps of such compounds, so either may be the nearer.", "The real crystal may be a metal, without these band edges.", "The magnetic cell is twice as large as the crystal's primitive cell. That folds the bands, so the next band can be the same one, brought from another wavevector.", "The remaining notes are on the crystal's structure and ground state.", "The crystal's relaxation began in space group C2 with 57 atoms in the primitive cell, and didn't keep that symmetry."], "on_the_method": {"known_error": "We have no test on magnets or on bands as narrow as its electrons' and holes', whose masses depend strongly on the functional and the U, and whose real carriers often hop as small polarons."}}, "run_times": {"this_property": ["r²SCAN+U single point with band energies, 6 runs (114 atoms, 40 k-points, spin-polarised): from 9.3 min (bands at 31 k-points) to 35 min (bands at 160 k-points) on 16 vCPUs (AMD EPYC), summing to 2.7 h.", "BoltzTraP2, band interpolation and Boltzmann transport (114 atoms, 40 bands, 204 irreducible k-points): 5 s on 4 vCPUs (AMD EPYC).", "Together these used 44 vCPU-hours."]}}